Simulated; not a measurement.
{"material": "amorphous SiO₂/largely crystalline HfO₂ with an oxide layer of 50% Nb and 50% Tl", "family": "dipole layers between amorphous silica and largely crystalline hafnia", "design": {"dopant": "Nb", "codopant": "Tl", "share": 50}, "added_cations_1e14_per_cm2": {"Nb": 3.63, "Tl": 3.63}, "method": "Learned potentials made this structure. NEP89 quenched the two films, and PET-MAD relaxed them, and then, with every mass set to 25 u, melted the middle of the stack at 5000 K, held it at 3200 K for 4.5 ps, cooled it to 1400 K in 9 ps and then to 100 K, and relaxed it. r²SCAN at 500 eV (PAW, Γ point, dipole correction) then relaxed it for up to 12 steps, towards 0.12 eV/Å. Atoms tagged 0 stayed where the potentials put them, and those tagged 2 moved as one body. The undoped stacks' and crystalline oxides' values were calculated beforehand in the DFT code, with the same PAW files. A threshold shift is the vacuum step of a blank, which is the same stack with a layer of HfO₂, less this stack's.", "check_against_measurements": "This method missed its check: for six elements, differences between mean shifts were 0.32 V off, where 0.25 was allowed and predicting no change gives 0.44. That supports a large change's direction, and not its size. The other quantities are unchecked. No measured shift was compared for Nb. No measured shift was compared for Tl.", "limits": "There is no silicon channel, gate metal or fixed charge, and the layer was put at the interface by hand. The potentials have no explicit long-range electrostatics. PET-MAD's energies favour large dipoles more than r²SCAN's do, so it probably exaggerates differences between layers. The slab's free faces can set its gap. The melt's height is fixed by an assumed volume for each oxide, which the added thickness mostly repeats.", "note": "This is one small glass. Its step scatters from glass to glass by 0.6 to 1.2 V, depending on the layer, so only the mean of many is a prediction. A state's shares are as the DFT code divides it among the atoms, and another division would give other shares.", "zero_of_the_shifts": "The blank only adds HfO₂ to HfO₂, which should shift nothing, yet its vacuum step lies 0.26 ± 0.05 V from that of the stack with no layer, for an unknown cause. So the zero of these shifts is unsure by about that much, and those from the blank were mostly more negative than the measured ones.", "threshold_shift_of_all_cells_V": {"mean": -0.577, "standard_error": 0.077, "cells": 125, "mean_from_the_stack_with_no_layer": -0.313}, "r2SCAN": {"vacuum_step_hafnia_less_silica_eV": 1.531, "slab_gap_eV": 2.445, "highest_filled_state_shares": {"Si": 0.0, "O": 0.82, "Hf": 0.04, "Nb": 0.0, "Tl": 0.14}, "lowest_empty_state_shares": {"Si": 0.07, "O": 0.41, "Hf": 0.0, "Nb": 0.0, "Tl": 0.52}, "threshold_shift_V": -2.935, "largest_force_left_eV_per_angstrom": 0.047, "dopants": {"Nb": {"effective_coordination_number": 4.67, "oxygen_bond_angstrom": 1.925, "share_of_its_oxygens_on_Si": 0.17, "share_of_its_oxygens_on_Hf": 0.67}, "Tl": {"effective_coordination_number": 5.74, "oxygen_bond_angstrom": 2.811, "share_of_its_oxygens_on_Si": 0.48, "share_of_its_oxygens_on_Hf": 0.52}}, "Si_O_Si_bridges": 46, "oxygens_on_one_Si": 5, "O_O_bonds": 0}, "structure_from_the_learned_potentials": {"cell_angstrom": [10.5, 10.5, 29.0], "elements": "Si O Si O O Si Si O Si O O O O Si O Si O O O O Si O Si O O Si Si Si O O O O Si O O Si O O O Si O O O Si O Si O O O O O O O Si Si O O O O O O O Si Si Si O Si O O Si O O O Hf O O O Hf Hf O Hf O O O O O O O O O O Hf O O O Hf O O O Hf O O O O O Hf O O O Hf O Hf O Hf Hf O Hf O O O O O Hf Hf O Hf Hf O O O Hf O Hf Hf O O Hf O O O Hf O Hf Hf O Nb O O O Tl O Tl Nb O O Nb O Nb Tl O Tl O O O", "tags": "00001100011011111111101000011110101011010100110101001100111000000000110012211121221212212221111111212211222122122122121112221111221221122122211111111111111111111111", "positions_angstrom": [[4.75, 7.036, 8.592], [2.42, 5.132, 5.846], [0.911, 1.338, 6.111], [9.968, 1.146, 5.342], [0.064, 1.974, 11.8], [7.146, 5.479, 9.363], [4.015, 5.354, 6.224], [6.361, 6.863, 8.802], [9.177, 10.267, 5.775], [10.268, 8.126, 9.808], [6.843, 2.785, 13.045], [8.077, 5.046, 7.945], [1.418, 3.91, 12.826], [5.005, 0.789, 10.778], [6.006, 4.49, 9.975], [0.283, 8.307, 11.384], [3.35, 4.588, 10.192], [10.123, 7.022, 12.081], [4.437, 0.735, 9.155], [2.151, 8.894, 9.122], [1.945, 4.708, 9.365], [4.184, 5.686, 7.833], [3.096, 8.736, 10.44], [8.884, 2.545, 8.057], [4.571, 6.675, 5.436], [6.017, 2.934, 6.199], [1.333, 4.062, 6.44], [6.969, 1.154, 13.092], [1.93, 8.181, 11.51], [7.945, 6.284, 13.2], [3.868, 9.964, 11.124], [9.097, 10.41, 7.415], [0.3, 3.562, 11.714], [2.568, 8.235, 5.455], [4.487, 2.365, 11.055], [8.727, 3.839, 7.084], [8.303, 0.734, 12.266], [6.606, 1.041, 10.003], [7.56, 3.459, 5.994], [8.909, 5.928, 11.987], [10.188, 4.301, 6.446], [5.655, 1.817, 17.553], [1.618, 2.688, 5.605], [0.97, 7.788, 8.808], [1.508, 6.263, 9.023], [9.66, 0.681, 11.445], [4.386, 8.223, 7.532], [10.386, 9.783, 11.872], [6.209, 0.022, 7.451], [9.586, 0.696, 9.817], [0.701, 8.116, 7.273], [10.209, 9.089, 5.254], [0.771, 4.05, 10.257], [4.697, 3.944, 10.907], [6.171, 10.5, 5.821], [0.667, 1.459, 7.711], [8.182, 5.953, 10.497], [4.914, 4.465, 12.458], [4.131, 7.5, 10.022], [5.818, 1.536, 5.359], [7.659, 10.104, 5.245], [1.819, 3.884, 7.961], [4.148, 8.184, 5.909], [5.887, 1.155, 8.56], [1.2, 8.951, 5.969], [4.926, 4.071, 5.806], [9.696, 1.158, 8.301], [5.078, 9.391, 5.319], [9.486, 4.416, 12.13], [5.706, 3.71, 13.746], [1.77, 10.483, 5.981], [5.759, 2.565, 7.77], [1.103, 9.782, 17.977], [4.214, 2.523, 23.331], [0.214, 9.526, 21.743], [6.197, 4.109, 19.793], [6.361, 4.863, 14.676], [2.44, 9.608, 19.38], [6.88, 7.773, 22.228], [9.382, 5.371, 19.076], [4.216, 6.022, 23.33], [3.071, 0.774, 23.753], [1.483, 5.88, 14.895], [5.513, 7.771, 23.7], [9.053, 8.118, 18.138], [0.216, 6.025, 21.742], [5.464, 9.525, 21.744], [5.898, 6.714, 18.173], [0.261, 4.273, 23.697], [7.99, 2.523, 21.939], [7.992, 6.023, 21.937], [9.424, 4.011, 17.36], [1.469, 4.264, 20.172], [2.921, 6.025, 18.763], [2.48, 1.641, 17.247], [2.491, 5.72, 16.685], [6.522, 9.638, 17.66], [6.78, 0.751, 20.058], [8.32, 4.273, 23.75], [7.878, 6.724, 18.741], [5.461, 2.524, 21.744], [3.072, 7.774, 23.752], [10.498, 2.2, 18.012], [9.74, 4.419, 15.396], [0.211, 2.522, 21.74], [9.466, 2.522, 23.327], [3.07, 4.274, 23.755], [0.834, 9.505, 15.482], [5.512, 4.272, 23.7], [9.468, 9.522, 23.331], [6.972, 7.958, 20.131], [9.465, 6.022, 23.328], [0.264, 0.774, 23.7], [7.385, 0.797, 16.589], [1.629, 4.273, 22.227], [2.742, 9.524, 21.94], [0.636, 0.807, 16.535], [5.464, 6.022, 21.743], [1.574, 7.886, 20.095], [3.728, 3.21, 18.932], [8.15, 2.555, 16.992], [8.322, 0.775, 23.755], [4.216, 9.523, 23.329], [6.879, 0.773, 22.229], [4.209, 0.432, 19.733], [5.762, 9.548, 19.553], [4.767, 5.287, 18.909], [4.563, 9.862, 15.718], [2.739, 2.524, 21.942], [2.743, 6.022, 21.94], [1.702, 2.621, 19.022], [5.512, 0.775, 23.702], [1.628, 0.772, 22.225], [0.894, 6.022, 19.382], [6.444, 7.59, 15.521], [7.991, 9.524, 21.946], [1.631, 7.773, 22.226], [1.644, 0.884, 20.073], [8.322, 7.77, 23.754], [0.263, 7.774, 23.698], [6.878, 4.273, 22.226], [4.789, 2.767, 14.709], [4.098, 2.76, 16.621], [5.367, 2.178, 19.607], [9.235, 10.417, 16.684], [5.009, 8.456, 16.672], [0.684, 2.117, 15.026], [2.543, 3.842, 15.698], [5.68, 0.506, 12.328], [3.416, 6.788, 13.489], [4.435, 4.719, 17.021], [3.235, 0.351, 13.753], [10.298, 8.398, 16.595], [9.23, 7.458, 15.394], [1.005, 4.525, 17.723], [7.628, 6.259, 15.147], [4.118, 8.76, 18.479], [0.947, 4.005, 14.677], [9.43, 10.478, 19.65], [0.91, 7.056, 17.387], [8.142, 7.534, 6.944], [7.081, 0.701, 14.645], [7.979, 5.574, 16.934], [3.675, 7.263, 16.108]]}, "structure_after_r2SCAN": {"cell_angstrom": [10.5, 10.5, 29.0], "elements": "Si O Si O O Si Si O Si O O O O Si O Si O O O O Si O Si O O Si Si Si O O O O Si O O Si O O O Si O O O Si O Si O O O O O O O Si Si O O O O O O O Si Si Si O Si O O Si O O O Hf O O O Hf Hf O Hf O O O O O O O O O O Hf O O O Hf O O O Hf O O O O O Hf O O O Hf O Hf O Hf Hf O Hf O O O O O Hf Hf O Hf Hf O O O Hf O Hf Hf O O Hf O O O Hf O Hf Hf O Nb O O O Tl O Tl Nb O O Nb O Nb Tl O Tl O O O", "tags": "00001100011011111111101000011110101011010100110101001100111000000000110012211121221212212221111111212211222122122122121112221111221221122122211111111111111111111111", "positions_angstrom": [[4.75, 7.036, 8.592], [2.42, 5.132, 5.846], [0.911, 1.338, 6.111], [9.968, 1.146, 5.342], [0.057, 1.986, 11.743], [7.127, 5.456, 9.343], [4.015, 5.354, 6.224], [6.361, 6.863, 8.802], [9.177, 10.267, 5.775], [10.251, 8.161, 9.773], [6.777, 2.875, 12.953], [8.077, 5.046, 7.945], [1.41, 3.998, 12.712], [4.967, 0.809, 10.762], [5.963, 4.491, 9.927], [0.244, 8.316, 11.37], [3.294, 4.609, 10.165], [10.115, 6.995, 12.013], [4.426, 0.741, 9.125], [2.156, 8.89, 9.094], [1.892, 4.709, 9.361], [4.184, 5.686, 7.833], [3.081, 8.742, 10.428], [8.884, 2.545, 8.057], [4.571, 6.675, 5.436], [6.017, 2.934, 6.199], [1.333, 4.062, 6.44], [6.915, 1.249, 13.038], [1.888, 8.21, 11.469], [7.861, 6.366, 13.077], [3.853, 9.975, 11.084], [9.097, 10.41, 7.415], [0.264, 3.58, 11.673], [2.568, 8.235, 5.455], [4.436, 2.388, 10.989], [8.727, 3.839, 7.084], [8.262, 0.818, 12.232], [6.592, 1.051, 9.995], [7.56, 3.459, 5.994], [8.872, 5.932, 11.947], [10.188, 4.301, 6.446], [5.536, 2.032, 17.414], [1.618, 2.688, 5.605], [0.97, 7.788, 8.808], [1.475, 6.262, 9.002], [9.626, 0.701, 11.439], [4.386, 8.223, 7.532], [10.307, 9.779, 11.862], [6.209, 0.022, 7.451], [9.561, 0.678, 9.804], [0.701, 8.116, 7.273], [10.209, 9.089, 5.254], [0.674, 4.059, 10.188], [4.645, 3.966, 10.865], [6.171, 10.5, 5.821], [0.667, 1.459, 7.711], [8.191, 5.942, 10.436], [4.857, 4.529, 12.38], [4.113, 7.5, 10.01], [5.818, 1.536, 5.359], [7.659, 10.104, 5.245], [1.819, 3.884, 7.961], [4.148, 8.184, 5.909], [5.887, 1.155, 8.56], [1.2, 8.951, 5.969], [4.926, 4.071, 5.806], [9.696, 1.158, 8.301], [5.078, 9.391, 5.319], [9.437, 4.414, 12.115], [5.652, 3.808, 13.677], [1.77, 10.483, 5.981], [5.759, 2.565, 7.77], [0.981, 9.976, 17.805], [4.063, 2.764, 23.155], [0.063, 9.768, 21.567], [6.071, 4.359, 19.618], [6.283, 4.987, 14.575], [2.306, 9.844, 19.226], [6.729, 8.014, 22.052], [9.256, 5.601, 18.917], [4.066, 6.262, 23.154], [2.92, 1.014, 23.577], [1.398, 6.061, 14.708], [5.362, 8.012, 23.524], [8.927, 8.314, 17.992], [0.065, 6.266, 21.566], [5.313, 9.766, 21.568], [5.757, 6.956, 17.992], [0.11, 4.514, 23.521], [7.839, 2.764, 21.763], [7.841, 6.264, 21.761], [9.301, 4.224, 17.241], [1.336, 4.51, 19.997], [2.785, 6.257, 18.595], [2.354, 1.839, 17.11], [2.365, 5.916, 16.543], [6.381, 9.833, 17.505], [6.641, 0.984, 19.872], [8.169, 4.514, 23.574], [7.736, 6.947, 18.612], [5.31, 2.765, 21.568], [2.921, 8.015, 23.576], [10.377, 2.431, 17.863], [9.629, 4.606, 15.268], [0.06, 2.763, 21.564], [9.315, 2.763, 23.151], [2.919, 4.515, 23.579], [0.666, 9.74, 15.313], [5.361, 4.513, 23.524], [9.317, 9.763, 23.155], [6.823, 8.197, 19.956], [9.314, 6.263, 23.152], [0.113, 1.015, 23.524], [7.269, 1.003, 16.518], [1.478, 4.514, 22.051], [2.591, 9.765, 21.764], [0.506, 1.028, 16.417], [5.313, 6.264, 21.567], [1.439, 8.122, 19.917], [3.6, 3.439, 18.765], [8.02, 2.772, 16.886], [8.171, 1.016, 23.579], [4.065, 9.764, 23.153], [6.728, 1.014, 22.053], [4.067, 0.683, 19.575], [5.612, 9.787, 19.407], [4.635, 5.535, 18.758], [4.414, 10.07, 15.57], [2.588, 2.765, 21.766], [2.592, 6.263, 21.764], [1.573, 2.86, 18.884], [5.361, 1.016, 23.526], [1.478, 1.013, 22.049], [0.761, 6.27, 19.224], [6.282, 7.766, 15.327], [7.84, 9.764, 21.77], [1.48, 8.014, 22.05], [1.497, 1.109, 19.896], [8.171, 8.011, 23.578], [0.112, 8.015, 23.522], [6.727, 4.514, 22.05], [4.697, 2.88, 14.602], [3.972, 2.963, 16.511], [5.234, 2.42, 19.464], [9.112, 10.629, 16.578], [4.88, 8.666, 16.528], [0.587, 2.3, 14.873], [2.428, 4.028, 15.569], [5.641, 0.56, 12.29], [3.497, 6.881, 13.441], [4.31, 4.934, 16.876], [3.036, 0.58, 13.71], [10.164, 8.618, 16.441], [9.084, 7.652, 15.242], [0.88, 4.739, 17.555], [7.508, 6.451, 15.035], [3.984, 8.991, 18.323], [0.836, 4.198, 14.553], [9.299, 10.716, 19.516], [0.774, 7.267, 17.202], [8.299, 7.749, 7.381], [7.01, 0.822, 14.582], [7.83, 5.772, 16.798], [3.551, 7.466, 15.956]]}, "run_times": ["melt and quench of 2 cells with the learned potential PET-MAD, 64 runs (164 atoms): 2,164 to 11,485 s each on 4 vCPUs (AMD EPYC, Intel Xeon).", "r²SCAN relaxation, 126 runs (164 atoms): 118 to 1,470 s each on 16 vCPUs (AMD EPYC, Intel Xeon).", "HSE06 single point, 4 runs (164 atoms): 446 to 1,003 s each on 16 vCPUs (AMD EPYC, Intel Xeon)."]}